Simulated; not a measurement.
{"series": "on α-cristobalite SiO₂(101) with 4.9 single silanols per nm²: first SiH₂L₂ binds at O–H and loses L as HL; and in this step NH₃ replaces the grafted group's L with NH₂, releasing HL", "what_changes": "the ligand L", "about": "These values are gathered from the members' own records, and the series may have further members that aren't given here. A pair of members is compared in the methods that have both. The methods disagree on it if two put it in opposite orders, each by more than any stated margin, and it's otherwise too close to tell if one is within that margin. Signs are counted likewise. A percentage is null where the mean size is within the margin. Agreement between methods doesn't show that they're right.", "quantities": [{"quantity": "the largest rise on the whole way from the reactants to the products, any desorption included, in eV", "methods_and_checks": ["Plane-wave PAW DFT on slabs in the DFT code, with no zero-point terms. A learned potential proposed the structures, r²SCAN+rVV10 converged them, and any other method is a single point on those. This sort of step missed our check against measurements. Against 4 measured apparent activation energies, of silanes with silica's OH and of water with Al–CH₃, with zero-point terms added, r²SCAN+rVV10 was off by 0.27 eV on average (31% of their mean size), and too low in 2. On the same structures the error was 0.26 eV (30%) in HSE06-D3(BJ), 0.28 eV (33%) in rev-vdW-DF2, 0.48 eV (56%) in RPBE. Of 5 differences over 0.3 eV between those cases, r²SCAN+rVV10 had the right sign in 3, and was off by 0.45 eV (55%) on average. One reference was measured in supercritical CO₂, and one is our slope through two measured rates. No barrier of a metal precursor, or on a nitride, was checked. As a rough test of energies, one molecule's ligand exchanges in r²SCAN+rVV10 released this share of a whole cycle's measured heat, which includes the film's condensation: 72% for Al₂O₃. RPBE has no dispersion term, so can put a state that dispersion binds, as it does a large adsorbed molecule, far too high. The methods' agreement is therefore also counted without it. A value “on a cluster” is a hybrid's on the slab, corrected to the named method on a cluster that is cut from it, and so isn't independent of that hybrid's."], "members": [{"member": "I", "note": "Its own record lists a doubt.", "r²SCAN+rVV10": 1.0, "HSE06-D3(BJ)": 1.12, "rev-vdW-DF2": 0.84, "ωB97M-V": 0.95}, {"member": "NEt₂", "note": "Its own record lists a doubt.", "r²SCAN+rVV10": 0.78, "CCSD(T) on a cluster": 0.83, "HSE06-D3(BJ)": 0.77, "rev-vdW-DF2": 0.76, "RPBE": 0.98, "ωB97M-V": 0.8}, {"member": "NHtBu", "note": "Its own record lists a doubt.", "r²SCAN+rVV10": 1.1, "CCSD(T) on a cluster": 1.05, "HSE06-D3(BJ)": 1.13, "rev-vdW-DF2": 1.07, "RPBE": 1.23, "ωB97M-V": 1.04}], "agreement": {"margin": 0.03, "all methods but CCSD(T) on a cluster and RPBE": {"on_each_member's_sign": {"agree": 3, "disagree": 0}, "on_each_pair's_order": {"agree": 2, "disagree": 0, "too_close_to_tell": 1}}, "all methods": {"on_each_member's_sign": {"agree": 3, "disagree": 0}, "on_each_pair's_order": {"agree": 2, "disagree": 0, "too_close_to_tell": 1}}, "HSE06-D3(BJ) against r²SCAN+rVV10": {"on_each_member's_sign": {"agree": 3, "disagree": 0}, "on_each_pair's_order": {"agree": 2, "disagree": 0, "too_close_to_tell": 1}, "mean_difference": 0.0467, "mean_absolute_difference_as_percent_of_the_mean_size": 5.6, "mean_absolute_difference_in_changes_between_members_as_percent_of_their_mean_size": 40.6}, "rev-vdW-DF2 against r²SCAN+rVV10": {"on_each_member's_sign": {"agree": 3, "disagree": 0}, "on_each_pair's_order": {"agree": 3, "disagree": 0}, "mean_difference": -0.07, "mean_absolute_difference_as_percent_of_the_mean_size": 7.3, "mean_absolute_difference_in_changes_between_members_as_percent_of_their_mean_size": 43.7}, "ωB97M-V against r²SCAN+rVV10": {"on_each_member's_sign": {"agree": 3, "disagree": 0}, "on_each_pair's_order": {"agree": 3, "disagree": 0}, "mean_difference": -0.03, "mean_absolute_difference_as_percent_of_the_mean_size": 4.5, "mean_absolute_difference_in_changes_between_members_as_percent_of_their_mean_size": 25.0}, "CCSD(T) on a cluster against r²SCAN+rVV10": {"on_each_member's_sign": {"agree": 2, "disagree": 0}, "on_each_pair's_order": {"agree": 1, "disagree": 0}, "mean_difference": 0.0, "mean_absolute_difference_as_percent_of_the_mean_size": 5.3, "mean_absolute_difference_in_changes_between_members_as_percent_of_their_mean_size": 31.2}, "RPBE against r²SCAN+rVV10": {"on_each_member's_sign": {"agree": 2, "disagree": 0}, "on_each_pair's_order": {"agree": 1, "disagree": 0}, "mean_difference": 0.165, "mean_absolute_difference_as_percent_of_the_mean_size": 17.6, "mean_absolute_difference_in_changes_between_members_as_percent_of_their_mean_size": 21.9}}}, {"quantity": "the adsorption energy, in eV", "methods_and_checks": ["Plane-wave PAW DFT on slabs in the DFT code, with no zero-point terms. A learned potential proposed the structures, r²SCAN+rVV10 converged them, and any other method is a single point on those. This sort of step missed our check against measurements. Against 4 measured apparent activation energies, of silanes with silica's OH and of water with Al–CH₃, with zero-point terms added, r²SCAN+rVV10 was off by 0.27 eV on average (31% of their mean size), and too low in 2. On the same structures the error was 0.26 eV (30%) in HSE06-D3(BJ), 0.28 eV (33%) in rev-vdW-DF2, 0.48 eV (56%) in RPBE. Of 5 differences over 0.3 eV between those cases, r²SCAN+rVV10 had the right sign in 3, and was off by 0.45 eV (55%) on average. One reference was measured in supercritical CO₂, and one is our slope through two measured rates. No barrier of a metal precursor, or on a nitride, was checked. As a rough test of energies, one molecule's ligand exchanges in r²SCAN+rVV10 released this share of a whole cycle's measured heat, which includes the film's condensation: 72% for Al₂O₃. RPBE has no dispersion term, so can put a state that dispersion binds, as it does a large adsorbed molecule, far too high. The methods' agreement is therefore also counted without it. A value “on a cluster” is a hybrid's on the slab, corrected to the named method on a cluster that is cut from it, and so isn't independent of that hybrid's."], "members": [{"member": "I", "note": "Its own record lists a doubt.", "r²SCAN+rVV10": -0.97, "CCSD(T) on a cluster": -0.86, "HSE06-D3(BJ)": -0.98, "rev-vdW-DF2": -0.84, "RPBE": -0.37, "ωB97M-V": -0.92}, {"member": "NEt₂", "note": "Its own record lists a doubt.", "r²SCAN+rVV10": -0.68, "CCSD(T) on a cluster": -0.62, "HSE06-D3(BJ)": -0.68, "rev-vdW-DF2": -0.65, "RPBE": -0.34, "ωB97M-V": -0.62}, {"member": "NHtBu", "note": "Its own record lists a doubt.", "r²SCAN+rVV10": -0.68, "CCSD(T) on a cluster": -0.61, "HSE06-D3(BJ)": -0.68, "rev-vdW-DF2": -0.65, "RPBE": -0.34, "ωB97M-V": -0.61}], "agreement": {"margin": 0.03, "all methods but CCSD(T) on a cluster and RPBE": {"on_each_member's_sign": {"agree": 3, "disagree": 0}, "on_each_pair's_order": {"agree": 2, "disagree": 0, "too_close_to_tell": 1}}, "all methods": {"on_each_member's_sign": {"agree": 3, "disagree": 0}, "on_each_pair's_order": {"agree": 0, "disagree": 0, "too_close_to_tell": 3}}, "HSE06-D3(BJ) against r²SCAN+rVV10": {"on_each_member's_sign": {"agree": 3, "disagree": 0}, "on_each_pair's_order": {"agree": 2, "disagree": 0, "too_close_to_tell": 1}, "mean_difference": -0.00333, "mean_absolute_difference_as_percent_of_the_mean_size": 0.4, "mean_absolute_difference_in_changes_between_members_as_percent_of_their_mean_size": 3.4}, "rev-vdW-DF2 against r²SCAN+rVV10": {"on_each_member's_sign": {"agree": 3, "disagree": 0}, "on_each_pair's_order": {"agree": 2, "disagree": 0, "too_close_to_tell": 1}, "mean_difference": 0.0633, "mean_absolute_difference_as_percent_of_the_mean_size": 8.2, "mean_absolute_difference_in_changes_between_members_as_percent_of_their_mean_size": 34.5}, "ωB97M-V against r²SCAN+rVV10": {"on_each_member's_sign": {"agree": 3, "disagree": 0}, "on_each_pair's_order": {"agree": 2, "disagree": 0, "too_close_to_tell": 1}, "mean_difference": 0.06, "mean_absolute_difference_as_percent_of_the_mean_size": 7.7, "mean_absolute_difference_in_changes_between_members_as_percent_of_their_mean_size": 6.9}, "CCSD(T) on a cluster against r²SCAN+rVV10": {"on_each_member's_sign": {"agree": 3, "disagree": 0}, "on_each_pair's_order": {"agree": 2, "disagree": 0, "too_close_to_tell": 1}, "mean_difference": 0.08, "mean_absolute_difference_as_percent_of_the_mean_size": 10.3, "mean_absolute_difference_in_changes_between_members_as_percent_of_their_mean_size": 17.2}, "RPBE against r²SCAN+rVV10": {"on_each_member's_sign": {"agree": 3, "disagree": 0}, "on_each_pair's_order": {"agree": 0, "disagree": 0, "too_close_to_tell": 3}, "mean_difference": 0.427, "mean_absolute_difference_as_percent_of_the_mean_size": 54.9, "mean_absolute_difference_in_changes_between_members_as_percent_of_their_mean_size": 89.7}}}, {"quantity": "the reaction energy, in eV", "methods_and_checks": ["Plane-wave PAW DFT on slabs in the DFT code, with no zero-point terms. A learned potential proposed the structures, r²SCAN+rVV10 converged them, and any other method is a single point on those. This sort of step missed our check against measurements. Against 4 measured apparent activation energies, of silanes with silica's OH and of water with Al–CH₃, with zero-point terms added, r²SCAN+rVV10 was off by 0.27 eV on average (31% of their mean size), and too low in 2. On the same structures the error was 0.26 eV (30%) in HSE06-D3(BJ), 0.28 eV (33%) in rev-vdW-DF2, 0.48 eV (56%) in RPBE. Of 5 differences over 0.3 eV between those cases, r²SCAN+rVV10 had the right sign in 3, and was off by 0.45 eV (55%) on average. One reference was measured in supercritical CO₂, and one is our slope through two measured rates. No barrier of a metal precursor, or on a nitride, was checked. As a rough test of energies, one molecule's ligand exchanges in r²SCAN+rVV10 released this share of a whole cycle's measured heat, which includes the film's condensation: 72% for Al₂O₃. RPBE has no dispersion term, so can put a state that dispersion binds, as it does a large adsorbed molecule, far too high. The methods' agreement is therefore also counted without it. A value “on a cluster” is a hybrid's on the slab, corrected to the named method on a cluster that is cut from it, and so isn't independent of that hybrid's."], "members": [{"member": "I", "note": "Its own record lists a doubt.", "r²SCAN+rVV10": 0.03, "CCSD(T) on a cluster": 0.01, "HSE06-D3(BJ)": 0.13, "rev-vdW-DF2": 0.0, "RPBE": 0.12, "ωB97M-V": 0.04}, {"member": "NEt₂", "note": "Its own record lists a doubt.", "r²SCAN+rVV10": 0.0, "HSE06-D3(BJ)": -0.01, "rev-vdW-DF2": 0.02, "RPBE": -0.45, "ωB97M-V": 0.01}, {"member": "NHtBu", "note": "Its own record lists a doubt.", "r²SCAN+rVV10": 0.15, "HSE06-D3(BJ)": 0.17, "rev-vdW-DF2": 0.14, "RPBE": -0.24, "ωB97M-V": 0.16}], "agreement": {"margin": 0.03, "all methods but CCSD(T) on a cluster and RPBE": {"on_each_member's_sign": {"agree": 1, "disagree": 0, "too_close_to_tell": 2}, "on_each_pair's_order": {"agree": 2, "disagree": 0, "too_close_to_tell": 1}}, "all methods": {"on_each_member's_sign": {"agree": 0, "disagree": 1, "too_close_to_tell": 2}, "on_each_pair's_order": {"agree": 1, "disagree": 1, "too_close_to_tell": 1}}, "HSE06-D3(BJ) against r²SCAN+rVV10": {"on_each_member's_sign": {"agree": 1, "disagree": 0, "too_close_to_tell": 2}, "on_each_pair's_order": {"agree": 2, "disagree": 0, "too_close_to_tell": 1}, "mean_difference": 0.0367, "mean_absolute_difference_as_percent_of_the_mean_size": 72.2, "mean_absolute_difference_in_changes_between_members_as_percent_of_their_mean_size": 73.3}, "rev-vdW-DF2 against r²SCAN+rVV10": {"on_each_member's_sign": {"agree": 1, "disagree": 0, "too_close_to_tell": 2}, "on_each_pair's_order": {"agree": 2, "disagree": 0, "too_close_to_tell": 1}, "mean_difference": -0.00667, "mean_absolute_difference_as_percent_of_the_mean_size": 33.3, "mean_absolute_difference_in_changes_between_members_as_percent_of_their_mean_size": 33.3}, "ωB97M-V against r²SCAN+rVV10": {"on_each_member's_sign": {"agree": 1, "disagree": 0, "too_close_to_tell": 2}, "on_each_pair's_order": {"agree": 2, "disagree": 0, "too_close_to_tell": 1}, "mean_difference": 0.01, "mean_absolute_difference_as_percent_of_the_mean_size": 16.7, "mean_absolute_difference_in_changes_between_members_as_percent_of_their_mean_size": 0.0}, "RPBE against r²SCAN+rVV10": {"on_each_member's_sign": {"agree": 0, "disagree": 1, "too_close_to_tell": 2}, "on_each_pair's_order": {"agree": 1, "disagree": 1, "too_close_to_tell": 1}, "mean_difference": -0.25, "mean_absolute_difference_as_percent_of_the_mean_size": 516.7, "mean_absolute_difference_in_changes_between_members_as_percent_of_their_mean_size": 360.0}}}]}